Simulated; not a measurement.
{"formula": "CoGa2O4", "space_group": "Imma", "property": "relaxed structure and ground state", "method": {"name": "r²SCANh", "program": "dft", "in_general": "The crystal is relaxed with density functional theory in a plane-wave PAW code, using r²SCANh, a hybrid of r²SCAN with a tenth of exact exchange, with spin. DFT starts from a learned potential's guess (PET-MAD or PET-OMat) where that lies near the starting structure, and from the starting structure too where the guess goes far. A few collinear magnetic orders are tried wherever a moment survives, and the relaxation keeps the starting symmetry unless such an order lowers it. All this is at 0 K, for perfectly ordered crystals, without zero-point energy, spin–orbit coupling, a Hubbard U or long-range dispersion forces. Here r²SCAN relaxes each crystal first and searches its magnetic orders. r²SCANh then relaxes it again on a coarser k-mesh, and its energy is corrected to the usual mesh by the change that r²SCAN shows between the two. That leaves an error of about 2 meV per atom in an insulator, and up to 20 in a metal. Where both functionals give a crystal no moments and a gap of over 0.15 eV, and r²SCAN shows that the coarser mesh displaces its structure, that is corrected in the same way.", "caveats": ["The hcp Co that was compared keeps the crystal's symmetry. In our tests in HSE06, a state of its d orbitals with lower symmetry lay up to 0.11 eV per atom below that, though still above fcc Co.", "The real crystal is a cubic spinel with somewhat over half its Co on octahedral sites, mixed with Ga, and the rest on tetrahedral ones. This is an ordered model with all of it on octahedral sites, in Imma, whose a and b axes lie at 45° to the cube's."]}, "notes": ["The hcp Co that was compared keeps the crystal's symmetry. In our tests in HSE06, a state of its d orbitals with lower symmetry lay up to 0.11 eV per atom below that, though still above fcc Co."], "structure": {"cell": {"a": 5.765, "b": 5.909, "c": 8.334}, "sites": [["Co", "4c", 0.25, 0.25, 0.25], ["Ga", "4a", 0, 0, 0], ["Ga", "4e", 0, 0.25, 0.6344], ["O", "8h", 0, 0.0046, 0.235], ["O", "8i", 0.235, 0.25, 0.9979]], "relaxed_in": "r²SCANh", "starting_structure": "a calculated one from the Alexandria database", "before_relaxation": {"space_group": "Imma", "cell": {"a": 5.86, "b": 6.003, "c": 8.452}, "sites": [["Co", "4c", 0.25, 0.25, 0.25], ["Ga", "4a", 0, 0, 0], ["Ga", "4e", 0, 0.25, 0.6348], ["O", "8h", 0, 0.0065, 0.2361], ["O", "8i", 0.2352, 0.25, 0.9984]]}}, "values": {"volume_Å3_per_atom": 10.14, "density_g_per_cm3": 6.14, "formation_energy_eV_per_atom": -1.933, "band_gap_eV": 2.11, "least_direct_gap_eV": 2.11, "magnetic_order": "antiferromagnetic", "net_spin_moment_μB_per_formula_unit": 0.0, "largest_atomic_spin_moment_μB": 2.58}, "notes_on_the_results": {"notes": ["Relaxed CoGa₂O₄: space group Imma, 14 atoms in the primitive cell, 10.14 Å³ per atom, 6.14 g/cm³", "Neighbours: Co has 6 O (4 at 2.05 and 2 at 2.10 Å) [CoO₆ octahedron, angles 85 to 95°]. Ga1 has 6 O (2 at 1.96 and 4 at 2.00 Å) [GaO₆ octahedron, angles 85 to 95°]. Ga2 has 4 O (2 at 1.86 and 2 at 1.88 Å) [GaO₄ tetrahedron]. O1 has 2 Ga at 1.86 and 1.96 Å and 2 Co at 2.05 Å. O2 has 3 Ga (1 at 1.88 and 2 at 2.00 Å) and 1 Co at 2.10 Å. The shortest Co–Co distance is 2.88 Å, Co–Ga 2.93 Å and Ga–Ga 2.95 Å.", "Formation energy: −1.933 eV per atom, from ferromagnetic fcc Co (space group Fm-3m; r²SCANh puts this form 136 meV per atom lower than hcp Co), α-Ga (space group Cmce) and O₂ molecules.", "Magnetism: antiferromagnetic, with no net moment. Spins are opposed in all of the Co–Co pairs at 2.88 Å. The spins form alternating (100) layers, 2.9 Å apart. The moments within atomic spheres, whose radii are about 0.4 of each atom's shortest bond and so grow with it, are Co ±2.58, O2 ±0.03 μB. r²SCAN searched the magnetic orders from nine collinear starts, and its best with opposed spins was then relaxed in r²SCANh, as were parallel spins. In r²SCANh it lies 6.9 meV per Co below them. The hybrid's coarser k-mesh shifts r²SCAN's own difference between the two by 247 meV per Co, and may shift the hybrid's by much of that. So that difference isn't given as the energy between orders.", "r²SCAN had relaxed the crystal to 10.21 Å³ per atom.", "Band gap (r²SCANh): 2.11 eV, direct. That is in the zone of the magnetic cell, which is twice as large as the crystal's primitive cell and folds its bands. On this structure r²SCAN's gap is 0.90 eV, and direct."]}, "run_times": {"this_calculation": ["The learned potential PET-OMat, first guess at the structure, which DFT may not use (14 atoms): 7 s on 4 vCPUs (AMD EPYC).", "r²SCAN single point, 7 runs: from 4 s (14 atoms, 5×5×5 k-mesh, light settings) to 50 s (28 atoms, 32 k-points, spin-polarised) on 4 vCPUs (AMD EPYC), summing to 2.7 min.", "r²SCAN single point, 10 runs (spin-polarised): from 14 s (28 atoms, 64 k-points, light settings) to 1.7 min (28 atoms, 300 k-points) on 16 vCPUs, summing to 5.7 min.", "r²SCAN relaxation, 2 runs (300 k-points, spin-polarised, 6 steps): 99 s (14 atoms) and 4.5 min (28 atoms) on 16 vCPUs.", "r²SCANh single point, 5 runs (spin-polarised): from 50 s (14 atoms, 4×4×4 k-mesh) to 8.7 min (28 atoms, 32 k-points) on 16 vCPUs, summing to 18 min.", "PBEsol+U single point, 4 runs (spin-polarised): from 3 s (14 atoms, 16 k-points) to 16 s (28 atoms, 8 k-points) on 4 vCPUs (AMD EPYC), summing to 33 s.", "PBEsol+U search for the lowest filling of the orbitals, 2 runs (spin-polarised, light settings): 26 s (14 atoms, 16 k-points) and 48 s (28 atoms, 8 k-points) on 4 vCPUs (AMD EPYC).", "r²SCANh relaxation, 2 runs (spin-polarised): 6.9 min (14 atoms, 4×4×4 k-mesh, 5 steps) and 16 min (28 atoms, 32 k-points, 6 steps) on 16 vCPUs.", "r²SCAN single point with band energies, 2 runs (28 atoms, 150 k-points, spin-polarised): 30 s (bands at 4 k-points) and 53 s (bands at 107 k-points) on 16 vCPUs (AMD EPYC).", "r²SCANh single point with band energies (28 atoms, 24 k-points, bands at 2 k-points, spin-polarised): 5.3 min on 16 vCPUs (Intel Xeon).", "Together these used 16 vCPU-hours."]}}